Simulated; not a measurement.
{"formula": "TlMoBr6", "space_group": "P-1", "property": "refractive index and optical absorption", "method": {"name": "r²SCAN+U+rVV10 by independent particles, moved to HSE06's gap, without excitons, local fields, phonons or spin–orbit coupling", "program": "dft", "known_error": "We have no test on magnets, and in our tests on 54 other crystals with direct gaps over 1.2 eV, it missed the refractive index measured below the gap by 3% on average."}, "notes": ["In a magnet one shift for all transitions is crude, and those within an ion's own shell, which colour many such crystals, are missing. With Tl, spin–orbit coupling could lower the edge by anything from almost nothing to about 1.2 eV, and no value from this spectrum is corrected for that. If p, d or f levels of Tl form a band edge, spin–orbit coupling mixes them, which can brighten a weak or forbidden transition, though not one that parity forbids.", "Spin–orbit coupling, which is left out, may change the gap and this spectrum.", "The onsets share the error of HSE06's gap. In our one test on a magnet of a 4d or 5d metal HSE06's gap was about 2 eV wider than the measured one, and in 44 magnetic insulators of 3d metals it missed by 0.7 eV on average.", "The remaining notes are on the crystal's structure and ground state.", "r²SCAN+U+rVV10 can choose the wrong magnetic order, or give one to a crystal that really has none."], "caution": "The crystal's structure or ground state is in some doubt; see the notes after the results.", "structure": {"cell": {"a": 6.836, "b": 7.083, "c": 10.045, "alpha": 79.24, "beta": 85.15, "gamma": 78.75}, "sites": [["Tl", "2i", 0.0097, 0.3414, 0.2711], ["Mo", "1a", 0, 0, 0], ["Mo", "1h", 0.5, 0.5, 0.5], ["Br", "2i", 0.1666, 0.7415, 0.4534], ["Br", "2i", 0.1703, 0.6374, 0.0938], ["Br", "2i", 0.1997, 0.9395, 0.7755], ["Br", "2i", 0.2863, 0.1198, 0.094], ["Br", "2i", 0.3508, 0.2274, 0.4224], ["Br", "2i", 0.3552, 0.3984, 0.7463]], "relaxed_in": "r²SCAN+U+rVV10 (U = 2.7 eV on Mo)", "starting_structure": "a calculated one from the Alexandria database"}, "values": {"refractive_index_at_long_wavelengths": 2.67, "electronic_permittivity": 7.14, "refractive_index_at_589_nm": 2.41, "refractive_index_at_589_nm_by_polarisation": {"at 38° from c": 2.24, "at 52° from b": 2.44, "at 22° from a": 2.55}, "birefringence_at_long_wavelengths": 0.152, "birefringence_at_589_nm": 0.318, "abbe_number": null, "onset_of_direct_absorption_at_1_per_μm_eV": 1.06, "onset_above_band_gap_eV": 0.07, "onset_of_direct_absorption_at_10_per_μm_eV": 1.4, "direct_absorption_at_589_nm_per_μm": 20, "efficiency_of_an_ideal_solar_cell_0.5_μm_thick_by_direct_absorption_percent": 29.5}, "ground_state": {"method": "r²SCAN+U+rVV10", "program": "dft", "energy_above_hull_meV_per_atom": 53, "magnetic_order": "antiferromagnetic"}, "notes_on_the_results": {"notes": ["Every transition is moved up by 0.08 eV, which makes the least direct gap 1.00 eV, as in HSE06. That is also its band gap, to within 0.02 eV.", "The transition across r²SCAN+U+rVV10's least direct gap is forbidden or nearly so: its Kane energy 2|p|²/m is under 0.01 eV. The first transition at that point whose mean Kane energy is 1 eV or more lies 0.32 eV higher.", "The polarisations' onsets lie close together: their spread, from where one reaches 1 per μm to where all do, is 0.07 eV.", "Up to 8 eV, the mean ε₂, smoothed by 0.1 eV, has peaks of 5.5 at 1.6 eV, 4.6 at 4.9 eV and 4.2 at 7.1 eV.", "Light of 589 nm lies above the direct gap, so the index there is the real part of a complex one, which we haven't tested and which can change fast with the wavelength. The mean index doesn't rise from 656 nm to 486, where it is 2.59 and 2.05, so it has no Abbe number.", "Sunlight (AM1.5G) offers 48.7 mA/cm² above the band gap of 0.99 eV, of which a film 500 nm thick on a mirror, with no reflection at its front, absorbs 45.7. With only the radiative loss of a perfect absorber with that gap, a film's efficiency would be 29.5%.", "The remaining notes are on the crystal's structure and ground state.", "The crystal's relaxation began in space group C2/c with 16 atoms in the primitive cell, and didn't keep that symmetry.", "The gap in r²SCAN+U+rVV10 may be too narrow, but a U on Mo or W can also open a gap in a crystal that is really a metal."]}, "run_times": {"this_property": ["HSE06 single point with band energies (32 atoms, 6 k-points, bands at 7 k-points, spin-polarised): 2.2 min on 32 vCPUs (Intel Xeon).", "PBEsol+U single point (32 atoms, 4 k-points, spin-polarised): 33 s on 4 vCPUs (Intel Xeon).", "HSE06 single point (32 atoms, 6 k-points, spin-polarised): 50 s on 32 vCPUs (Intel Xeon).", "r²SCAN+U+rVV10 single point with independent-particle optics (32 atoms, 48 k-points, 12-point k-mesh for the optics, 322 bands, k·p interpolation between the k-points, spin-polarised): 4.2 min on 16 vCPUs (Intel Xeon).", "r²SCAN+U+rVV10 single point with independent-particle optics (32 atoms, 48 k-points, 1 k-point for the optics, 70 empty bands, spin-polarised): 4.4 min on 16 vCPUs (Intel Xeon).", "Together these used 3.9 vCPU-hours."]}}